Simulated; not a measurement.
{"formula": "Lu2(CN2)3", "space_group": "R-3c", "property": "electronic permittivity and Born charges", "method": {"name": "HSE06 perturbation theory, with the ions held, on the structure from r²SCAN", "program": "dft", "known_error": "In our tests of HSE06 on 19 crystals without moments, the electronic permittivity was typically 2% from the measured one, and at worst 35% too low."}, "notes": ["The indices and the reflectance, at normal incidence, hold well below the gap and above the vibrations, and the polarisability is by Clausius and Mossotti's relation. A single permittivity is a mean over directions, and the single index and the reflectance follow from the mean electronic permittivity. The principal indices are listed lowest first, and the birefringence is their spread.", "Tensors have x along a and y in the plane of a and b, and a Born tensor is that of the atom at its site's listed position, with a row for each direction of the field.", "The structure's stability wasn't tested in HSE06.", "The remaining notes are on the crystal's structure and ground state.", "The gap in r²SCAN is typically 20 to 30% too narrow, by our tests."], "values": {"electronic_permittivity": 3.46, "refractive_index": 1.86, "principal_refractive_indices": [1.667, 1.667, 2.197], "birefringence": 0.53, "reflectance_below_the_gap": 0.091, "electronic_polarisability_Å3_per_formula_unit": 18.0, "electronic_permittivity_tensor": [[2.78, 0, 0], [0, 2.78, 0], [0, 0, 4.83]], "born_charges_e": [{"site": "Lu", "mean": 4.09, "tensor": [[3.57, 0.1, 0], [-0.1, 3.57, 0], [0, 0, 5.15]]}, {"site": "C", "mean": 1.99, "tensor": [[0.12, 0, 0], [0, 0.84, -1.9], [0, -1.72, 5.01]]}, {"site": "N", "mean": -2.36, "tensor": [[-1.78, -0.19, 1.11], [-0.28, -1.08, -0.71], [1.0, -0.78, -4.22]]}]}, "structure": {"cell": {"a": 6.269, "c": 29.46}, "sites": [["Lu", "12c", 0, 0, 0.1641], ["C", "18e", 0.2965, 0, 0.25], ["N", "36f", 0.0042, 0.4099, 0.9559]], "relaxed_in": "r²SCAN", "starting_structure": "a measured one from the Crystallography Open Database"}, "ground_state": {"method": "r²SCAN", "program": "dft", "energy_above_hull_meV_per_atom": 0, "magnetic_order": "none"}, "run_times": {"this_property": ["HSE06 single point (22 atoms, 16 k-points): 12 s on 16 vCPUs (Intel Xeon).", "HSE06 DFPT permittivity and Born charges with their ground state (22 atoms, 16 k-points, further k-points of its own for the field's response): 4.4 min on 16 vCPUs (Intel Xeon).", "Together these used 74 vCPU-minutes."]}}